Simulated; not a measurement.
{"formula": "BaAl2Sb2O7", "space_group": "R32", "property": "Seebeck coefficient against doping and temperature", "of": {"carriers": "holes"}, "method": {"name": "Boltzmann equation at a constant relaxation time, on r²SCAN's bands with spin–orbit coupling", "program": "The DFT code and BoltzTraP2 26.3.1", "known_error": "In our only tests with gaps over 1 eV in r²SCAN, on three oxides and TiCoSb, whose gaps reach 2.2 eV, it fell short of all 14 measured coefficients, typically by a third. Our checks add no k-points between the lines that a note describes, so a value can occasionally be off by several times what they show, above all where many bands cross near an edge, as in a supercell."}, "notes": ["Each mass is that of one parabolic band with as many holes and the same conductivity or Seebeck coefficient.", "The values without an axis are for grains of all orientations side by side.", "While one sign of carrier conducts, the coefficient depends on how the relaxation time changes with energy, and not on its length. The second set of values has scattering in proportion to the density of states, which in doped crystals missed measurements by more, nearly always falling short, and sometimes had the wrong sign.", "Doping only moves the Fermi level in the static crystal's bands, which is crude at 10²¹ per cm³. Phonon drag and polarons are left out, and whether the crystal can be so doped or so heated isn't calculated.", "The remaining notes are on the crystal's structure and ground state.", "The gap in r²SCAN is typically 20 to 30% too narrow, by our tests."], "caution": "Some of these results are doubtful; see the notes after them.", "values": {"net_doping_per_cm3": [1e+18, 1e+19, 1e+20, 1e+21], "seebeck_coefficient_microvolt_per_K": {"300 K": [605, 408, 221, 91], "600 K": [728, 530, 336, 164], "900 K": [792, 594, 397, 210]}, "seebeck_coefficient_with_scattering_by_density_of_states_microvolt_per_K": {"300 K": [533, 336, 148, 6], "600 K": [641, 443, 248, 79], "900 K": [722, 524, 328, 153]}, "seebeck_coefficient_by_axis_microvolt_per_K": {"a": {"300 K": [591, 394, 206, 89], "600 K": [741, 543, 350, 194], "900 K": [831, 632, 436, 255]}, "c": {"300 K": [612, 415, 228, 92], "600 K": [722, 524, 328, 148], "900 K": [769, 571, 373, 180]}}, "conductivity_over_relaxation_time_1e18_per_ohm_m_s": {"300 K": [0.012, 0.12, 1.1, 7.8], "600 K": [0.0075, 0.074, 0.72, 5.8], "900 K": [0.0053, 0.052, 0.52, 4.6]}, "conductivity_over_relaxation_time_by_axis_1e18_per_ohm_m_s": {"a": {"300 K": [0.0063, 0.063, 0.58, 3.4], "600 K": [0.0037, 0.037, 0.36, 2.9], "900 K": [0.003, 0.03, 0.3, 2.7]}, "c": {"300 K": [0.023, 0.23, 2.2, 17], "600 K": [0.015, 0.15, 1.4, 12], "900 K": [0.0098, 0.098, 0.96, 8.2]}}, "fermi_level_below_the_valence_band_top_eV": {"300 K": [-0.12, -0.06, 0.01, 0.11], "600 K": [-0.31, -0.19, -0.07, 0.07], "900 K": [-0.54, -0.36, -0.18, 0.01]}, "conductivity_mass_in_electron_masses": {"300 K": [2.3, 2.4, 2.5, 3.6], "600 K": [3.8, 3.8, 3.9, 4.9], "900 K": [5.4, 5.4, 5.4, 6.2]}, "seebeck_mass_in_electron_masses": {"300 K": [2.4, 2.4, 2.5, 3.2], "600 K": [3.1, 3.1, 3.1, 3.5], "900 K": [3.4, 3.4, 3.4, 3.5]}, "highest_power_factor_over_relaxation_time_1e10_W_per_m_K2_s": {"300 K": 6.7, "600 K": 15, "900 K": 20}, "doping_at_that_power_factor_per_cm3": {"300 K": 4e+20, "600 K": 1e+21, "900 K": 1e+21}, "seebeck_coefficient_at_that_power_factor_microvolt_per_K": {"300 K": 129, "600 K": 164, "900 K": 210}, "gap_of_these_bands_eV": 3.77}, "structure": {"cell": {"a": 5.461, "c": 24.014}, "sites": [["Ba", "3a", 0, 0, 0], ["Al", "6c", 0, 0, 0.4286], ["Sb", "6c", 0, 0, 0.2205], ["O", "3b", 0, 0, 0.5], ["O", "18f", -0.0001, 0.5899, 0.0691]], "relaxed_in": "r²SCAN", "starting_structure": "a calculated one from the Materials Project"}, "ground_state": {"method": "r²SCAN", "program": "dft", "energy_above_hull_meV_per_atom": 2, "magnetic_order": "none"}, "notes_on_the_results": {"notes": ["The bands have a gap of 3.77 eV, against a gap of 3.78 eV without spin–orbit coupling.", "Within 0.3 eV of their top, the valence bands have maxima at Γ (one valley).", "The sums count the calculated bands' states within 1.2 eV of the band edges, with BoltzTraP2's limit on the Fermi function's argument (fd._FD_XMAX) set to 60. For the second set, our script finds the mean squared velocity at each energy in bins of 0.005 meV, on up to eight randomly shifted k-meshes.", "BoltzTraP2 interpolated the bands from 335 k-points that symmetry leaves distinct, and misses further points near the edges by about 1 meV. The crystal's lattice planes lie up to 8.0 Å apart, so each k-point near a band edge was put on a line of 16 across the zone, at right angles to those planes. As a check, the sums were repeated with lines of half as many, and with a Fourier series that is smoother from one line to the next, each time with other random shifts. That changes the given tables of Seebeck coefficients and conductivities by 1% or less, with a coefficient's size taken as at least 86 μV/K and at most 500.", "The highest power factor is sought among the dopings of 10¹⁷ to 10²¹ per cm³ that give the coefficient the carriers' own sign, and leave the Fermi level within 0.5 eV of the gap. At 600 and 900 K it is still rising at one of those limits."]}, "run_times": {"this_property": ["r²SCAN+SOC single point with band energies, 4 runs (12 atoms, 49 k-points): from 16 s (bands at 28 k-points) to 35 s (bands at 194 k-points) on 16 vCPUs, summing to 1.8 min.", "BoltzTraP2, band interpolation and Boltzmann transport, 3 runs (12 atoms, 16 bands): from 24 s to 26 s (both of those: 335 irreducible k-points) on 4 vCPUs (AMD EPYC), summing to 75 s.", "BoltzTraP2, band interpolation and search for valleys (12 atoms, 16 bands, 147 irreducible k-points): 4 s on 4 vCPUs (AMD EPYC).", "Together these used 34 vCPU-minutes."]}}